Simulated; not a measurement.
{"formula": "Tl2HfCl6", "space_group": "Fm-3m", "property": "spin–orbit splittings at the band edges", "method": {"name": "r²SCAN with spin–orbit coupling", "program": "dft", "known_error": "In our tests on 11 semiconductors with no atom heavier than tellurium, r²SCAN's split-off energies were typically 5% under the measured ones (in Carrier and Wei, arXiv:cond-mat/0403409), while its gaps are usually too narrow, and its spin splittings have had only one test against measurement (Sakano et al., arXiv:1205.3005)."}, "notes": ["The bands, and so the gap, were made self-consistent with spin–orbit coupling, with no atom moved.", "The crystal has an inversion, which with time reversal keeps every level twofold, so no band's spins are split.", "The remaining notes are on the crystal's structure and ground state.", "The gap of a halide in r²SCAN+rVV10 is typically 25 to 35% too narrow, by our tests."], "structure": {"cell": {"a": 9.894}, "sites": [["Tl", "8c", 0.25, 0.25, 0.25], ["Hf", "4a", 0, 0, 0], ["Cl", "24e", 0.247, 0, 0]], "relaxed_in": "r²SCAN+rVV10", "starting_structure": "a calculated one, made by putting other elements into a structure from the Materials Project or the Crystallography Open Database and relaxing it with the learned potential PET-OMat"}, "values": {"r²SCAN_gap_without_the_coupling_eV": 4.34, "r²SCAN_gap_with_the_coupling_eV": 4.26, "valence_top_at": "X", "conduction_bottom_at": "Γ", "valence_spin_splitting_meV": 0, "valence_spin_splitting_coefficient_α_eV_Å": 0, "conduction_split_off_energy_eV": 0.16, "conduction_spin_splitting_meV": 0, "conduction_spin_splitting_coefficient_α_eV_Å": 0}, "ground_state": {"method": "r²SCAN+rVV10", "program": "dft", "energy_above_hull_meV_per_atom": 0, "magnetic_order": "none"}, "notes_on_the_results": {"notes": ["Without the coupling, the conduction edge at Γ is a threefold level. With it, the edge there is fourfold, counting spins, and a twofold level lies 162 meV higher, which is the split-off energy.", "Without the coupling, the valence edge isn't a threefold level that lies clear of the other bands, so it gets no split-off energy."]}, "run_times": {"this_property": ["r²SCAN single point, 2 runs (9 atoms): 6 s (4×4×4 k-mesh) and 7 s (6×6×6 k-mesh) on 4 vCPUs (Intel Xeon).", "r²SCAN single point with band energies, 2 runs (9 atoms, 4×4×4 k-mesh): 5 s (bands at 5 k-points) and 8 s (bands at 20 k-points) on 4 vCPUs.", "r²SCAN+SOC single point with band energies (9 atoms, 4×4×4 k-mesh, with a search for the band edges over many further k-points): 7 s on 16 vCPUs (AMD EPYC).", "Together these used 3.6 vCPU-minutes."]}}